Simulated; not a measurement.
{"formula": "Pt7InGe2", "space_group": "I4/mmm", "property": "optical response and colour of a metal", "method": {"name": "r²SCAN", "program": "dft", "known_error": "In our tests on 21 metals, its reflectance near 633 nm missed the measured one by 4 percentage points in the median, but by 19 to 28 in copper, TiN and AuAl₂, and in an earlier test by 38 in VN."}, "notes": ["The spectrum is that of independent particles, without local fields or spin–orbit coupling. The free electrons' damping isn't calculated, but taken as 0.1 eV. The transitions between bands are smeared by 0.1 eV, and their lifetimes, which would smooth peaks and dips, are left out.", "A reflectance is a flat surface's at normal incidence, and the colour is that of its mirror reflection in daylight. They and ε are means over polarisations. The film is free-standing and has that mean ε, and the sunlight is AM1.5G. The sphere is far smaller than the wavelength, and a value for a range is a mean over photon energy.", "The lowest plasmon is taken as the first energy at which ε₁ rises through zero with an ε₂ under 2, or under 5 if that zero is sharp. The strongest peak of energy loss can lie far higher. Over 8 eV ε₁ often grazes zero, so the plasmon can be many eV wide, and another zero could have counted. Its energy hasn't been tested against measurement."], "structure": {"cell": {"a": 4.041, "c": 20.078}, "sites": [["Pt", "2a", 0, 0, 0], ["Pt", "4d", 0, 0.5, 0.25], ["Pt", "8g", 0, 0.5, 0.1011], ["In", "2b", 0, 0, 0.5], ["Ge", "4e", 0, 0, 0.1739]], "relaxed_in": "r²SCAN", "starting_structure": "a calculated one from the Alexandria database"}, "values": {"unscreened_plasma_energy_of_free_electrons_eV": 4.41, "least_unscreened_plasma_energy_over_polarisations_eV": 4.16, "polarisation_of_plasmon_and_onset": "along c", "lowest_plasmon_eV": 18.76, "interband_onset_eV": null, "reflectance_percent": {"450 nm": 57, "550 nm": 59, "633 nm": 62, "650 nm": 62}, "permittivity_at_633_nm": {"ε1": -5.0, "ε2": 26}, "interband_ε2": {"0.5 eV": 68, "0.75 eV": 57, "1 eV": 29, "1.25 eV": 34, "1.5 eV": 31, "2 eV": 24, "3 eV": 12, "5 eV": 6.7}, "plasmonic_quality_−ε1/ε2_at_633_nm": 0.2, "colour_CIELAB": {"L*": 82, "a*": 0, "b*": 2, "C*": 2}, "sunlight_absorbed_by_an_opaque_piece_percent": 38, "daylight_through_a_10_nm_film_percent": 20, "width_of_hyperbolic_range_eV": 0.0, "absorption_of_a_small_sphere_in_water_um2_per_um3": {"400 to 700 nm": 15, "700 to 1350 nm": 4.4}, "mean_interband_ε2_from_800_to_2500_nm": 43}, "ground_state": {"method": "r²SCAN", "program": "dft", "energy_above_hull_meV_per_atom": 4, "magnetic_order": "none"}, "notes_on_the_results": {"notes": ["The free electrons' plasma energy is 4.41 eV (4.2 across c and 4.9 along c). The plasmon is given for light polarised along c, where the crystal conducts best. That polarisation's ε₁ first rises through zero at 1.06 eV, but with an ε₂ of 25 that is too damped to count as a plasmon. The lowest zero that is sharp, or has little loss, is the plasmon at 18.76 eV.", "Up to 8 eV, the mean ε₂ of the transitions between bands has a local peak of 72 at 0.6 eV. For light polarised along c, the ε₂ of the transitions between bands is already over 1 at 0.3 eV, the lowest energy that is looked at, so no onset is given. A clear window, in which it stays under 1 just above the plasmon, is looked for only where the plasmon lies under 5 eV.", "At 633 nm, depending on the polarisation, it reflects 61% across c and 64% along c, a contrast of 3 points.", "The absorption of a small sphere of it in water has no strong, clear peak between 0.5 and 5 eV, but rises to 57 μm² per μm³ by 5 eV. The sphere's plasmon needs ε₁ near −3.5 and a small ε₂.", "From 6.22 eV to 6.96 eV, ε₁ is negative for one polarisation and positive for another, and that is the widest of several such stretches. But to count as hyperbolic it has to be larger in size than ε₂ in both, and no such range is 0.05 eV wide. Within that stretch it comes nearest at 6.62 eV, where ε is 0.52 + 5.6i across c and −0.54 + 5.7i along c."]}, "run_times": {"this_property": ["r²SCAN single point with independent-particle optics (10 atoms, 512 k-points, 170 bands, k·p interpolation between the k-points): 1.8 min on 4 vCPUs (Intel Xeon)."]}}